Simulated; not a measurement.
{"material": "I-43m Pd₁₆S₇(110) on Cmcm TaB(001)", "family": "joints between two conductors", "design": {"substrate": "TaB", "film": "Pd16S7", "fit": 1}, "method": "One abrupt interface between two stoichiometric slabs in vacuum, at 0 K, with the film strained to the substrate. Indices are on the axes of each space group's standard setting. Each crystal was relaxed beforehand in r²SCAN+rVV10 in VASP. The learned potential PET-MAD ranked its faces and endings, and with D3 chose the arrangement, and but for magnetic metals and some other magnets set the film's thinning and inner displacements and each slab's far face, which DFT holds as they are. r²SCAN+rVV10 in our DFT code (PAW, 480 eV, dipole correction) relaxed up to 6 Å on each side of the interface, and the same atoms of each slab alone, for up to three pairs of endings. The values are those of the pair with the highest work of separation less the cost of its two cuts, which is the potential's less what the bare slabs gain in DFT.", "check_against_measurements": {"summary": "The works were compared with published values for 30 pairs. The 6 pairs of solid elements, whose values rest on estimated surface energies, were 0.27 J/m² off (root mean square), but the 24 of a metal on a carbide, nitride or boride, mostly measured as liquid drops and then raised by 28% (the median by which the solid metals' calculated surface energies exceed their liquids' measured surface tensions), were 1.3 J/m² too high on average, and their differences hardly beat predicting none (1.15 against 1.26 J/m²). The work functions of 41 faces, nearly all of elements, were 0.31 eV off, and 0.11 eV too low on average. Works between other compounds, and the distance, are unchecked. About a fifth of the library was added after this comparison: most of its magnets, ordered alloys and semimetals, every crystal of over 24 atoms, and those with Pr, Nd or a noble gas.", "properties": {"work of separation": {"bar": "missed, with an error in a change of 1.18 J/m², against a bar of 0.45 and 1.44 for predicting no change", "least_change_taken_as_resolved": "1.45 J/m²"}, "contact potential": {"bar": "missed, with an error in a change of 0.41 eV, against a bar of 0.30 and 0.82 for predicting no change", "least_change_taken_as_resolved": "0.45 eV"}}}, "warnings": ["Nothing tests how far the two crystals would react in time, or whether this interface could be grown. Other faces, endings or oxygen contents can give very different values."], "caution": "Some of these results are doubtful; see the notes after them.", "substrate": {"formula": "TaB", "space_group": "Cmcm", "lattice_lengths_A": [3.273, 8.664, 3.15], "face": "(001)", "cells_in_the_ending": 1, "outer_planes_before_relaxing": "TaB, TaB at 1.6 Å", "on_the_relaxed_bare_face": "each element's outermost atom lies at a depth of 0.0 Å for Ta and 0.0 Å for B", "bare_work_function_eV": 3.69}, "film": {"formula": "Pd16S7", "space_group": "I-43m", "lattice_lengths_A": [8.956, 8.956, 8.956], "face": "(110)", "cells_in_the_ending": 1, "outer_planes_before_relaxing": "Pd₃, PdS at 0.6 Å, Pd₂ at 1.1 Å, S₂ at 1.7 Å", "on_the_relaxed_bare_face": "each element's outermost atom lies at a depth of 0.0 Å for Pd and 0.2 Å for S", "note": "The lattice lengths are the unstrained crystal's, and the bare levels the strained film's.", "bare_work_function_eV": 4.96}, "fit": "2 cells of Pd₁₆S₇(110) on 8 of TaB(001), with [001] along [1-10], in 113.4 Å² and 220 atoms; the film is strained by +3.4% and −3.3% in the plane and +0.0% along its normal", "values": {"work_of_separation_J_per_m2": 3.89, "shortest_distance_across_A": 2.07, "contact_potential_eV": 1.27}, "standard_errors": {}, "definitions": {"work_of_separation_J_per_m2": "The energy to part the interface into two relaxed slabs, with the film still strained.", "shortest_distance_across_A": "The shortest distance between an atom of the substrate and one of the film.", "contact_potential_eV": "The film's work function less the substrate's, on the bare faces that join."}, "search": ["the learned potential PET-MAD, with D3's dispersion, relaxed 64 placings of 2 pairs of endings, and has a work of separation of 4.19 J/m² for this one", "TaB ends, before relaxing and in one cell of its face, in TaB, TaB at 1.6 Å", "Pd₁₆S₇ ends, before relaxing and in one cell of its face, in Pd₃, PdS at 0.6 Å, Pd₂ at 1.1 Å, S₂ at 1.7 Å"], "other_endings": ["in the same DFT with Pd₁₆S₇ ending in Pd₄S₃, Pd₃ at 1.5 Å, PdS at 2.1 Å, Pd₂ at 2.6 Å, which ranks 0.43 J/m² behind: contact potential +1.69 eV and work of separation 3.57 J/m², with a bare work function of 5.38 eV for Pd₁₆S₇ and S–B nearest across (its joined cell's furthest atom, of Pd, moved 1.57 Å; less sure, for a rearranged joined cell and the start of a reaction or of mixing)"], "bonding": "shortest distance across 2.07 Å (Pd–B, the film's atom first); contacts within 1.17 times their covalent radii and 0.7 Å of both atoms' shortest: Pd–B 12.3 per nm² at 2.07–2.47 Å, S–Ta 3.5 per nm² at 2.46–2.67 Å, Pd–Ta 25.6 per nm² at 2.60–3.30 Å", "structure": {"cell_A": [[-3.273, 8.664, 0.0], [-11.455, -4.332, 0.0], [0.0, 0.0, 38.4]], "symbols": "Ta B Ta B Ta B Ta B Ta B Ta B Ta B Ta B Ta B Ta B Ta B Ta B Ta B Ta B Ta B Ta B Ta B Ta B Ta B Ta B Ta B Ta B Ta B Ta B Ta B Ta B Ta B Ta B Ta B Ta B Ta B Ta B Ta B Ta B Ta B Ta B Ta B Ta B Ta B Ta B Ta B Ta B Ta B Ta B Ta B Ta B Ta B Ta B Ta B Ta B Ta B Ta B Ta B Ta B Ta B Ta B Ta B Ta B Ta B Ta B Ta B Ta B Ta B Ta B Pd Pd Pd Pd S S S Pd Pd Pd S Pd Pd Pd S S Pd Pd Pd S Pd Pd Pd Pd Pd Pd Pd S S S Pd Pd Pd S Pd Pd Pd S S Pd Pd Pd S Pd Pd Pd Pd Pd Pd Pd S S S Pd Pd Pd S Pd Pd Pd S S Pd Pd Pd S Pd Pd Pd Pd Pd Pd Pd S S S Pd Pd Pd S Pd Pd Pd S S Pd Pd Pd S Pd Pd Pd", "substrate_atoms": 128, "positions_from_the_learned_potential_A": [[-8.18, 5.53, 7.32], [-4.91, -0.42, 7.38], [-6.54, -1.27, 8.81], [-9.82, 4.88, 8.89], [-8.18, 5.59, 10.44], [-4.91, -0.52, 10.45], [-6.55, -1.26, 12.01], [-9.82, 4.85, 12.01], [-8.18, 5.59, 13.59], [-4.92, -0.52, 13.57], [-6.55, -1.26, 15.17], [-9.81, 4.84, 15.16], [-8.17, 5.59, 16.77], [-4.93, -0.53, 16.7], [-6.5, -1.27, 18.34], [-9.8, 4.87, 18.21], [-6.55, 1.2, 7.32], [-6.54, 3.91, 7.38], [-8.18, 3.07, 8.81], [-8.18, 0.55, 8.89], [-6.55, 1.26, 10.44], [-6.55, 3.81, 10.45], [-8.18, 3.07, 12.01], [-8.18, 0.52, 12.01], [-6.55, 1.26, 13.58], [-6.55, 3.81, 13.59], [-8.18, 3.08, 15.19], [-8.18, 0.52, 15.16], [-6.55, 1.27, 16.75], [-6.52, 3.79, 16.78], [-8.14, 3.1, 18.37], [-8.17, 0.5, 18.29], [-4.91, 5.53, 7.32], [-1.64, -0.42, 7.38], [-6.54, 7.4, 8.81], [-6.55, 4.88, 8.89], [-4.91, 5.59, 10.44], [-1.64, -0.52, 10.45], [-6.55, 7.4, 12.01], [-6.55, 4.85, 12.01], [-4.91, 5.59, 13.58], [-1.64, -0.52, 13.57], [-6.56, 7.4, 15.15], [-6.54, 4.85, 15.15], [-4.91, 5.6, 16.75], [-1.65, -0.53, 16.67], [-3.29, -1.16, 18.3], [-6.5, 4.84, 18.22], [-3.27, 1.2, 7.32], [-3.27, 3.91, 7.38], [-4.91, 3.07, 8.81], [-4.91, 0.55, 8.89], [-3.27, 1.26, 10.44], [-3.27, 3.81, 10.45], [-4.91, 3.07, 12.01], [-4.91, 0.52, 12.01], [-3.28, 1.26, 13.57], [-3.28, 3.81, 13.58], [-4.92, 3.09, 15.17], [-4.92, 0.51, 15.13], [-3.3, 1.27, 16.68], [-3.28, 3.8, 16.76], [-4.83, 3.07, 18.36], [-4.89, 0.5, 18.15], [-13.09, 1.2, 7.32], [-13.09, 3.91, 7.38], [-3.27, 7.4, 8.81], [-3.27, 4.88, 8.89], [-13.09, 1.26, 10.44], [-13.09, 3.81, 10.45], [-3.27, 7.4, 12.01], [-3.27, 4.85, 12.01], [-13.09, 1.26, 13.59], [-13.09, 3.81, 13.58], [-3.28, 7.4, 15.15], [-3.27, 4.85, 15.16], [-13.09, 1.25, 16.78], [-13.11, 3.8, 16.72], [-3.32, 7.45, 18.29], [-3.26, 4.88, 18.26], [-11.45, -3.14, 7.32], [-11.45, -0.42, 7.38], [-1.64, 3.07, 8.81], [-1.64, 0.55, 8.89], [-11.46, -3.07, 10.44], [-11.46, -0.52, 10.45], [-1.64, 3.07, 12.01], [-1.64, 0.52, 12.01], [-11.45, -3.07, 13.58], [-11.45, -0.52, 13.59], [-1.64, 3.08, 15.16], [-1.64, 0.52, 15.12], [-11.45, -3.06, 16.71], [-11.45, -0.55, 16.74], [-1.68, 3.05, 18.33], [-1.64, 0.54, 18.06], [-9.82, 1.2, 7.32], [-9.82, 3.91, 7.38], [-11.45, 3.07, 8.81], [-11.46, 0.55, 8.89], [-9.82, 1.26, 10.44], [-9.82, 3.81, 10.45], [-11.46, 3.07, 12.01], [-11.46, 0.52, 12.01], [-9.82, 1.26, 13.59], [-9.81, 3.8, 13.59], [-11.45, 3.07, 15.17], [-11.45, 0.51, 15.16], [-9.81, 1.26, 16.75], [-9.82, 3.78, 16.78], [-11.54, 3.07, 18.3], [-11.47, 0.47, 18.25], [-11.45, 5.53, 7.32], [-8.18, -0.42, 7.38], [-9.82, -1.27, 8.81], [-13.09, 4.88, 8.89], [-8.18, -3.07, 10.44], [-8.18, -0.52, 10.45], [-9.82, -1.26, 12.01], [-13.09, 4.85, 12.01], [-8.18, -3.08, 13.58], [-8.18, -0.52, 13.58], [-9.81, -1.26, 15.16], [-13.09, 4.84, 15.14], [-8.18, -3.08, 16.73], [-8.16, -0.53, 16.78], [-9.79, -1.3, 18.3], [-13.13, 4.85, 18.22], [-11.53, 3.17, 30.56], [-8.92, 4.13, 30.54], [-5.79, 3.38, 30.8], [-1.91, 4.86, 30.8], [-4.16, 4.94, 30.98], [-0.35, 0.0, 31.07], [-3.76, -1.27, 31.08], [-2.08, -0.6, 29.59], [-7.08, 5.71, 29.47], [-13.93, 3.11, 29.45], [-3.15, 2.24, 28.9], [-4.44, 5.65, 28.82], [-5.15, 3.12, 28.22], [-2.22, 4.23, 28.23], [-12.82, 1.95, 27.8], [-7.16, 4.07, 27.84], [-0.67, -0.14, 27.26], [-3.45, -1.2, 27.26], [-2.88, 1.5, 26.75], [-4.74, 6.45, 26.6], [-8.11, 5.27, 26.19], [-12.91, 3.5, 26.17], [-3.81, 4.06, 26.04], [-5.93, 5.71, 24.67], [-3.31, 6.63, 24.68], [-11.62, 1.5, 24.67], [-7.76, 2.9, 24.6], [-2.59, 0.81, 24.6], [-1.9, 4.37, 24.63], [-5.47, 3.0, 24.59], [-3.76, 4.1, 23.13], [-12.82, 3.4, 23.08], [-8.03, 5.2, 23.14], [-4.82, 6.21, 22.67], [-2.9, 1.49, 22.46], [-6.7, 7.27, 21.73], [-3.95, 8.28, 22.4], [-7.18, 4.05, 21.38], [-12.79, 1.98, 21.28], [-2.58, 4.47, 20.7], [-5.16, 3.16, 21.06], [-4.96, 5.66, 19.67], [-3.14, 2.25, 20.2], [-13.48, 4.01, 20.36], [-7.94, 5.61, 19.68], [-1.73, 0.02, 20.07], [-4.16, 1.0, 30.56], [-1.55, 1.97, 30.54], [-9.88, -3.12, 30.8], [-6.0, -1.64, 30.8], [-8.25, -1.56, 30.98], [-7.72, 2.17, 31.07], [-11.13, 0.9, 31.08], [-9.44, 1.57, 29.59], [-11.18, -0.79, 29.47], [-6.57, 0.94, 29.45], [-10.51, 4.41, 28.9], [-8.53, -0.85, 28.82], [-9.24, -3.38, 28.22], [-6.31, -2.27, 28.23], [-5.45, -0.22, 27.8], [-11.25, -2.42, 27.84], [-8.03, 2.03, 27.26], [-10.81, 0.97, 27.26], [-10.24, 3.67, 26.75], [-8.83, -0.05, 26.6], [-12.2, -1.23, 26.19], [-5.55, 1.34, 26.17], [-7.9, -2.44, 26.04], [-10.05, -0.84, 24.64], [-7.42, 0.11, 24.62], [-4.24, -0.7, 24.59], [-0.34, 0.84, 24.74], [-10.0, 3.05, 24.58], [-6.02, -2.13, 24.59], [-9.5, -3.44, 24.59], [-9.03, -2.65, 22.29], [-5.53, 1.26, 23.05], [-12.27, -1.24, 23.03], [-8.85, -0.05, 22.73], [-10.2, 3.77, 22.41], [-10.8, 1.03, 22.13], [-8.0, 1.96, 21.91], [-11.24, -2.72, 21.54], [-5.36, -0.21, 21.33], [-6.45, -2.17, 21.59], [-11.39, 5.53, 19.6], [-8.31, -0.63, 20.5], [-9.96, 3.57, 20.09], [-6.41, 1.16, 19.65], [-11.43, -0.82, 20.27], [-9.84, 1.27, 19.57]], "relaxed_positions_A": [[-8.18, 5.53, 7.32], [-4.91, -0.42, 7.38], [-6.54, -1.27, 8.81], [-9.82, 4.88, 8.89], [-8.18, 5.59, 10.44], [-4.91, -0.52, 10.45], [-6.55, -1.26, 12.01], [-9.82, 4.85, 12.01], [-8.19, 5.59, 13.59], [-4.92, -0.51, 13.58], [-6.55, -1.26, 15.17], [-9.81, 4.86, 15.16], [-8.17, 5.6, 16.76], [-4.92, -0.53, 16.7], [-6.49, -1.24, 18.36], [-9.8, 4.89, 18.22], [-6.55, 1.2, 7.32], [-6.54, 3.91, 7.38], [-8.18, 3.07, 8.81], [-8.18, 0.55, 8.89], [-6.55, 1.26, 10.44], [-6.55, 3.81, 10.45], [-8.18, 3.07, 12.01], [-8.18, 0.52, 12.01], [-6.56, 1.26, 13.58], [-6.55, 3.82, 13.59], [-8.18, 3.08, 15.19], [-8.18, 0.53, 15.17], [-6.55, 1.27, 16.75], [-6.53, 3.79, 16.77], [-8.14, 3.1, 18.38], [-8.18, 0.5, 18.32], [-4.91, 5.53, 7.32], [-1.64, -0.42, 7.38], [-6.54, 7.4, 8.81], [-6.55, 4.88, 8.89], [-4.91, 5.59, 10.44], [-1.64, -0.52, 10.45], [-6.55, 7.4, 12.01], [-6.55, 4.85, 12.01], [-4.92, 5.59, 13.58], [-1.64, -0.51, 13.57], [-6.55, 7.41, 15.15], [-6.55, 4.86, 15.15], [-4.92, 5.62, 16.75], [-1.65, -0.53, 16.69], [-3.28, -1.16, 18.32], [-6.48, 4.82, 18.24], [-3.27, 1.2, 7.32], [-3.27, 3.91, 7.38], [-4.91, 3.07, 8.81], [-4.91, 0.55, 8.89], [-3.27, 1.26, 10.44], [-3.27, 3.81, 10.45], [-4.91, 3.07, 12.01], [-4.91, 0.52, 12.01], [-3.28, 1.26, 13.58], [-3.28, 3.82, 13.59], [-4.92, 3.09, 15.17], [-4.93, 0.52, 15.13], [-3.3, 1.28, 16.7], [-3.28, 3.81, 16.76], [-4.86, 3.07, 18.35], [-4.89, 0.51, 18.16], [-13.09, 1.2, 7.32], [-13.09, 3.91, 7.38], [-3.27, 7.4, 8.81], [-3.27, 4.88, 8.89], [-13.09, 1.26, 10.44], [-13.09, 3.81, 10.45], [-3.27, 7.4, 12.01], [-3.27, 4.85, 12.01], [-13.09, 1.26, 13.59], [-13.09, 3.82, 13.59], [-3.27, 7.41, 15.16], [-3.28, 4.86, 15.16], [-13.11, 1.27, 16.77], [-13.11, 3.81, 16.73], [-3.3, 7.47, 18.31], [-3.26, 4.87, 18.27], [-11.45, -3.14, 7.32], [-11.45, -0.42, 7.38], [-1.64, 3.07, 8.81], [-1.64, 0.55, 8.89], [-11.46, -3.07, 10.44], [-11.46, -0.52, 10.45], [-1.64, 3.07, 12.01], [-1.64, 0.52, 12.01], [-11.46, -3.07, 13.58], [-11.45, -0.51, 13.59], [-1.64, 3.09, 15.17], [-1.64, 0.53, 15.13], [-11.45, -3.04, 16.72], [-11.46, -0.54, 16.75], [-1.67, 3.08, 18.37], [-1.63, 0.55, 18.09], [-9.82, 1.2, 7.32], [-9.82, 3.91, 7.38], [-11.45, 3.07, 8.81], [-11.46, 0.55, 8.89], [-9.82, 1.26, 10.44], [-9.82, 3.81, 10.45], [-11.46, 3.07, 12.01], [-11.46, 0.52, 12.01], [-9.82, 1.26, 13.59], [-9.82, 3.82, 13.59], [-11.45, 3.08, 15.17], [-11.45, 0.53, 15.16], [-9.81, 1.27, 16.75], [-9.82, 3.77, 16.8], [-11.54, 3.08, 18.31], [-11.5, 0.49, 18.26], [-11.45, 5.53, 7.32], [-8.18, -0.42, 7.38], [-9.82, -1.27, 8.81], [-13.09, 4.88, 8.89], [-8.18, -3.07, 10.44], [-8.18, -0.52, 10.45], [-9.82, -1.26, 12.01], [-13.09, 4.85, 12.01], [-8.18, -3.07, 13.58], [-8.18, -0.51, 13.59], [-9.8, -1.25, 15.17], [-13.08, 4.85, 15.14], [-8.17, -3.06, 16.73], [-8.17, -0.54, 16.79], [-9.82, -1.29, 18.32], [-13.13, 4.86, 18.23], [-11.53, 3.14, 30.58], [-8.92, 4.11, 30.56], [-5.79, 3.36, 30.82], [-1.91, 4.84, 30.82], [-4.16, 4.91, 31.0], [-0.35, -0.02, 31.09], [-3.76, -1.29, 31.1], [-2.07, -0.62, 29.61], [-7.08, 5.68, 29.49], [-13.93, 3.09, 29.47], [-3.14, 2.22, 28.92], [-4.43, 5.63, 28.84], [-5.15, 3.1, 28.24], [-2.22, 4.21, 28.25], [-12.81, 1.93, 27.82], [-7.16, 4.05, 27.86], [-0.66, -0.16, 27.28], [-3.45, -1.22, 27.28], [-2.88, 1.48, 26.77], [-4.74, 6.42, 26.62], [-8.11, 5.24, 26.21], [-12.91, 3.48, 26.19], [-3.81, 4.04, 26.06], [-5.92, 5.69, 24.65], [-3.31, 6.57, 24.65], [-11.66, 1.48, 24.69], [-7.76, 2.92, 24.6], [-2.59, 0.79, 24.62], [-1.9, 4.32, 24.65], [-5.48, 2.96, 24.59], [-3.77, 4.04, 23.19], [-12.81, 3.4, 23.09], [-8.06, 5.21, 23.15], [-4.79, 6.21, 22.66], [-2.88, 1.43, 22.47], [-6.7, 7.25, 21.74], [-3.93, 8.28, 22.41], [-7.16, 4.08, 21.39], [-12.79, 1.93, 21.3], [-2.55, 4.42, 20.79], [-5.17, 3.16, 21.08], [-4.91, 5.6, 19.68], [-3.17, 2.24, 20.25], [-13.43, 3.98, 20.4], [-7.95, 5.58, 19.65], [-1.73, 0.0, 20.09], [-4.16, 0.98, 30.58], [-1.55, 1.94, 30.56], [-9.88, -3.14, 30.82], [-6.0, -1.66, 30.82], [-8.25, -1.58, 31.0], [-7.71, 2.15, 31.09], [-11.12, 0.88, 31.1], [-9.44, 1.55, 29.61], [-11.17, -0.81, 29.49], [-6.56, 0.92, 29.47], [-10.51, 4.38, 28.92], [-8.52, -0.87, 28.84], [-9.24, -3.4, 28.24], [-6.31, -2.29, 28.25], [-5.45, -0.24, 27.82], [-11.25, -2.45, 27.86], [-8.03, 2.0, 27.28], [-10.81, 0.95, 27.28], [-10.24, 3.64, 26.77], [-8.83, -0.07, 26.62], [-12.2, -1.25, 26.21], [-5.55, 1.31, 26.19], [-7.9, -2.46, 26.06], [-10.04, -0.88, 24.62], [-7.42, 0.1, 24.65], [-4.26, -0.72, 24.62], [-0.33, 0.82, 24.76], [-10.01, 3.02, 24.6], [-6.02, -2.17, 24.63], [-9.5, -3.47, 24.6], [-9.01, -2.65, 22.24], [-5.52, 1.23, 23.04], [-12.27, -1.24, 23.02], [-8.83, -0.04, 22.77], [-10.2, 3.76, 22.45], [-10.79, 1.04, 22.16], [-7.97, 1.96, 21.91], [-11.22, -2.75, 21.49], [-5.36, -0.25, 21.31], [-6.4, -2.2, 21.52], [-11.42, 5.57, 19.56], [-8.32, -0.6, 20.53], [-9.98, 3.59, 20.15], [-6.45, 1.19, 19.63], [-11.43, -0.81, 20.31], [-9.86, 1.29, 19.56]], "largest_force_eV_per_A": 0.035}, "notes_on_the_results": {"warnings": ["The joined cell has rearranged, moving an atom of Pd in Pd₁₆S₇ by 1.7 Å, and another search could end elsewhere.", "The crystals have begun to react or mix, and the values include that. These atoms have lost at least half of their shortest bonds to their own crystal, and are bonded to the other: 2 Pd of Pd₁₆S₇ (from S to B) and 1 Pd of Pd₁₆S₇ (from S to Ta).", "Alone, the slab of Pd₁₆S₇ has rearranged, moving an atom of Pd by 2.1 Å. Its bare levels are that slab's, and the work is measured against it."]}, "run_times": ["structure search with the learned potential PET-MAD and D3 (220 atoms): 419 s on 16 vCPUs (Intel Xeon).", "r²SCAN+rVV10 relaxation of a slab in our DFT code, 5 runs (92 to 220 atoms): 150 to 1,194 s each on 16 vCPUs (Intel Xeon).", "r²SCAN+rVV10 single point of a slab in our DFT code, 2 runs (220 atoms): 589 to 702 s each on 60 vCPUs (Intel Xeon).", "r²SCAN+rVV10 single point of a slab in our DFT code, 3 runs (92 to 128 atoms): 69 to 254 s each on 16 vCPUs (Intel Xeon)."]}